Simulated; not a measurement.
{"formula": "La2Ir3ZnAl4", "space_group": "P-4m2", "property": "optical response and colour of a metal", "method": {"name": "r²SCAN", "program": "dft", "known_error": "In our tests on 21 metals, its reflectance near 633 nm missed the measured one by 4 percentage points in the median, but by 19 to 28 in copper, TiN and AuAl₂, and in an earlier test by 38 in VN."}, "notes": ["The spectrum is that of independent particles, without local fields or spin–orbit coupling. The free electrons' damping isn't calculated, but taken as 0.1 eV. The transitions between bands are smeared by 0.1 eV, and their lifetimes, which would smooth peaks and dips, are left out.", "A reflectance is a flat surface's at normal incidence, and the colour is that of its mirror reflection in daylight. They and ε are means over polarisations. The film is free-standing and has that mean ε, and the sunlight is AM1.5G. The sphere is far smaller than the wavelength, and a value for a range is a mean over photon energy. The dip is the lowest clear local minimum from 390 to 750 nm, and its place is only rough.", "r²SCAN misplaces the f levels of La, so the transitions from or to them are unreliable.", "The lowest plasmon is taken as the first energy at which ε₁ rises through zero with an ε₂ under 2, or under 5 if that zero is sharp. The strongest peak of energy loss can lie far higher. Over 8 eV ε₁ often grazes zero, so the plasmon can be many eV wide, and another zero could have counted. Its energy hasn't been tested against measurement."], "structure": {"cell": {"a": 4.225, "c": 10.699}, "sites": [["La", "2g", 0, 0.5, 0.252], ["Ir", "1a", 0, 0, 0], ["Ir", "2g", 0, 0.5, 0.6324], ["Zn", "1b", 0.5, 0.5, 0], ["Al", "1c", 0.5, 0.5, 0.5], ["Al", "1d", 0, 0, 0.5], ["Al", "2g", 0, 0.5, 0.8723]], "relaxed_in": "r²SCAN", "starting_structure": "a calculated one from the Alexandria database"}, "values": {"unscreened_plasma_energy_of_free_electrons_eV": 4.11, "least_unscreened_plasma_energy_over_polarisations_eV": 3.07, "polarisation_of_plasmon_and_onset": "across c", "lowest_plasmon_eV": 14.58, "interband_onset_eV": null, "reflectance_percent": {"450 nm": 56, "550 nm": 53, "633 nm": 54, "650 nm": 56}, "permittivity_at_633_nm": {"ε1": -2.5, "ε2": 17}, "dip_in_reflectance": {"wavelength_nm": 580, "reflectance_percent": 52}, "interband_ε2": {"0.5 eV": 62, "0.75 eV": 42, "1 eV": 30, "1.25 eV": 24, "1.5 eV": 26, "2 eV": 17, "3 eV": 13, "5 eV": 7.5}, "plasmonic_quality_−ε1/ε2_at_633_nm": 0.14, "colour_CIELAB": {"L*": 78, "a*": 1, "b*": -3, "C*": 3}, "sunlight_absorbed_by_an_opaque_piece_percent": 39, "daylight_through_a_10_nm_film_percent": 25, "width_of_hyperbolic_range_eV": 0.0, "absorption_of_a_small_sphere_in_water_um2_per_um3": {"400 to 700 nm": 16, "700 to 1350 nm": 5.6}, "mean_interband_ε2_from_800_to_2500_nm": 34}, "ground_state": {"method": "r²SCAN", "program": "dft", "energy_above_hull_meV_per_atom": 69, "magnetic_order": "none"}, "notes_on_the_results": {"notes": ["The free electrons' plasma energy is 4.11 eV (4.5 across c and 3.1 along c). The plasmon is given for light polarised across c, where the crystal conducts best. That polarisation's ε₁ first rises through zero at 1.35 eV, but with an ε₂ of 25 that is too damped to count as a plasmon. The lowest zero that is sharp, or has little loss, is the plasmon at 14.58 eV.", "For light polarised across c, the ε₂ of the transitions between bands is already over 1 at 0.3 eV, the lowest energy that is looked at, so no onset is given. A clear window, in which it stays under 1 just above the plasmon, is looked for only where the plasmon lies under 5 eV.", "At 633 nm, depending on the polarisation, it reflects 55% across c and 53% along c, a contrast of 2 points.", "The absorption of a small sphere of it in water has no strong, clear peak between 0.5 and 5 eV, but rises to 64 μm² per μm³ by 5 eV. The sphere's plasmon needs ε₁ near −3.5 and a small ε₂.", "From 2.12 eV to 2.63 eV, ε₁ is negative for one polarisation and positive for another, and that is the widest of several such stretches. But to count as hyperbolic it has to be larger in size than ε₂ in both, and no such range is 0.05 eV wide. Within that stretch it comes nearest at 2.40 eV, where ε is −5.5 + 17i across c and 5.6 + 15i along c."]}, "run_times": {"this_property": ["r²SCAN single point with independent-particle optics (10 atoms, 300 k-points, 75-point k-mesh for the optics, 148 bands, k·p interpolation between the k-points): 90 s on 4 vCPUs (AMD EPYC)."]}}